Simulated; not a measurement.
{"material": "amorphous Lu₀.₆Y₀.₄O₁.₅ on GaN", "family": "amorphous insulators on GaN and silicon carbide", "design": {"channel": "GaN", "host": "Lu", "guest": "Y", "share": 0.4, "nitrogen": 0}, "what": "one cell of amorphous Lu₀.₆Y₀.₄O₁.₅", "formula": "Lu24Y16O60", "method": "Quenched from the melt with the learned potential PET-MAD, which also gave the vibrations, and relaxed with its cell in r²SCAN (our DFT code). The gap with vibrations is from one snapshot, so its difference from the gap at rest is noisy. A gap is at Γ. It passes over one filled level for every 20 anions, and up to as many empty ones that are spread over fewer than ten atoms. The optical permittivity is from r²SCAN in VASP.", "check_against_measurements": {"summary": "Barriers for holes were compared with 18 photoemission values from three groups, mostly of simple oxides on GaN. A change of insulator within one group's values was 0.63 eV off, against 1.03 eV for predicting no change, but among the metal oxides alone it was hardly better than predicting no change. Barriers for electrons failed the same check (1.6 eV off, no better than no change), and oxynitrides, the interface's own dipole and the other properties are unchecked.", "properties": {"barrier for holes": {"bar": "missed, with an error in a change of 0.63 eV, where 0.5 was allowed and predicting no change gives 1.03", "least_change_taken_as_resolved": "0.65 eV"}}, "failed": {"barrier for electrons": "an error in a change of 1.63 eV, against a bar of 0.50 and 1.60 for predicting no change"}}, "known_limit": "Against 12 measured cases on GaN and SiC, ten of this method's conduction edges were within about 0.8 eV, as often high as low. MgO's was about 3 eV too low, and that of an oxide of Al and Ti 1.5 eV too high. So a change in the barrier for electrons between insulators was no better than predicting none.", "caveats": ["By our own rule, a cell is partly crystallised if its cations' strongest Bragg peak is over half a perfect crystal's. Glassy ones have 0.15 to 0.4 of it, and some lie between.", "The hybrid's gaps of these glasses can miss those of real films by about 2 eV either way. Silica's is 9.9 eV against a measured 8.9 (Afanas'ev and Stesmans, 2000), and MgO's barriers on GaN are 2.3 eV for holes and 0.1 for electrons, against a measured 1.2 and 2.8 (Supardan and colleagues, 2019)."], "quench_ps": 14.1, "partly_crystallised": false, "density_g_cm3": 7.414, "optical_permittivity_zz": 3.689, "gap_ev": {"r2scan": 3.758, "hse06": 4.86, "dielectric_dependent_pbe0": 5.786, "dielectric_dependent_pbe0_with_vibrations": 5.414}, "cations": {"Lu": {"anions_around": 5.792, "median_bond_angstrom": 2.225}, "Y": {"anions_around": 6.125, "median_bond_angstrom": 2.274}}, "largest_force_left_ev_angstrom": 0.051, "structure_from_learned_potential": {"lattice_angstrom": [[11.427, 0.0, 0.0], [0.0, 11.427, 0.0], [0.0, 0.0, 11.427]], "sites_fractional": [["O", 0.0416, 0.1451, 0.8849], ["Y", 0.3429, 0.4138, 0.4087], ["O", 0.9657, 0.7062, 0.1105], ["O", 0.2196, 0.7229, 0.6692], ["Lu", 0.0504, 0.2047, 0.4361], ["Y", 0.5161, 0.1174, 0.2923], ["O", 0.3352, 0.2214, 0.8708], ["Lu", 0.8035, 0.0867, 0.5571], ["O", 0.8192, 0.3071, 0.8337], ["O", 0.7754, 0.0351, 0.7397], ["Lu", 0.1329, 0.0253, 0.0182], ["O", 0.3412, 0.4995, 0.7654], ["Y", 0.8842, 0.0494, 0.2211], ["O", 0.8346, 0.0687, 0.0264], ["O", 0.3454, 0.8807, 0.5157], ["Lu", 0.8309, 0.6121, 0.7322], ["Lu", 0.6757, 0.2127, 0.7709], ["Lu", 0.5736, 0.7469, 0.9577], ["O", 0.9806, 0.5523, 0.6286], ["Lu", 0.9338, 0.864, 0.4582], ["O", 0.7452, 0.2575, 0.6032], ["O", 0.0109, 0.4822, 0.2177], ["Y", 0.1359, 0.3389, 0.1795], ["Lu", 0.3821, 0.817, 0.6941], ["O", 0.4233, 0.6853, 0.0862], ["O", 0.8398, 0.8568, 0.2865], ["O", 0.9273, 0.0457, 0.4145], ["O", 0.4735, 0.1287, 0.1168], ["O", 0.5231, 0.9327, 0.7355], ["Y", 0.9217, 0.3453, 0.6574], ["Y", 0.1061, 0.0582, 0.6977], ["O", 0.6583, 0.3737, 0.3602], ["Lu", 0.5361, 0.5717, 0.6992], ["O", 0.4822, 0.9177, 0.998], ["O", 0.4621, 0.5683, 0.3648], ["O", 0.9636, 0.2272, 0.24], ["O", 0.2934, 0.9978, 0.7327], ["O", 0.9354, 0.3576, 0.4576], ["O", 0.6874, 0.0435, 0.2208], ["Y", 0.4197, 0.3315, 0.7394], ["Lu", 0.3805, 0.8561, 0.1471], ["Lu", 0.6547, 0.5531, 0.4303], ["Lu", 0.8882, 0.2454, 0.989], ["O", 0.584, 0.1499, 0.9136], ["O", 0.2362, 0.4309, 0.0182], ["O", 0.0598, 0.9252, 0.8618], ["Y", 0.171, 0.5305, 0.6799], ["O", 0.8204, 0.5592, 0.3365], ["Lu", 0.8358, 0.375, 0.2714], ["Y", 0.6849, 0.8509, 0.7086], ["O", 0.6418, 0.0931, 0.4502], ["O", 0.4953, 0.1704, 0.669], ["O", 0.6311, 0.7228, 0.3324], ["O", 0.9701, 0.1673, 0.6112], ["O", 0.0246, 0.3579, 0.012], ["O", 0.276, 0.7752, 0.3019], ["O", 0.2091, 0.1885, 0.0738], ["Lu", 0.8029, 0.6895, 0.2063], ["Lu", 0.1567, 0.2931, 0.8984], ["O", 0.4197, 0.2108, 0.4295], ["O", 0.0637, 0.8824, 0.5941], ["O", 0.3742, 0.385, 0.2214], ["Lu", 0.5871, 0.2744, 0.5074], ["O", 0.4732, 0.4181, 0.5657], ["O", 0.2217, 0.8671, 0.0654], ["Y", 0.6723, 0.9092, 0.3628], ["O", 0.1104, 0.3535, 0.7273], ["Lu", 0.1938, 0.7633, 0.4857], ["Y", 0.6906, 0.4602, 0.9513], ["O", 0.7657, 0.8884, 0.5346], ["Y", 0.3925, 0.2878, 0.0542], ["O", 0.7064, 0.5521, 0.6046], ["O", 0.6685, 0.621, 0.0836], ["O", 0.7075, 0.88, 0.9323], ["Y", 0.3202, 0.5839, 0.9373], ["O", 0.0415, 0.7329, 0.3791], ["O", 0.4829, 0.924, 0.3034], ["Lu", 0.8704, 0.9547, 0.8809], ["O", 0.1288, 0.6237, 0.8709], ["Y", 0.0093, 0.5486, 0.0092], ["O", 0.1942, 0.1255, 0.539], ["O", 0.044, 0.9697, 0.1679], ["O", 0.4933, 0.4509, 0.0058], ["O", 0.208, 0.5632, 0.4871], ["O", 0.5103, 0.7191, 0.583], ["Lu", 0.4468, 0.754, 0.4024], ["Lu", 0.4365, 0.0527, 0.8481], ["Y", 0.5027, 0.5388, 0.1769], ["Lu", 0.1009, 0.7985, 0.199], ["O", 0.8779, 0.7901, 0.7583], ["Lu", 0.3642, 0.0684, 0.5562], ["O", 0.4377, 0.6996, 0.8332], ["O", 0.6617, 0.6657, 0.8072], ["O", 0.1622, 0.3468, 0.3722], ["O", 0.8606, 0.5389, 0.896], ["Y", 0.0286, 0.5219, 0.4081], ["Lu", 0.067, 0.776, 0.7642], ["O", 0.7722, 0.3563, 0.0922], ["Lu", 0.6344, 0.0298, 0.0409], ["O", 0.5911, 0.3929, 0.7885]]}, "structure_after_r2scan": {"lattice_angstrom": [[11.679, -0.163, 0.009], [-0.163, 11.141, 0.067], [0.009, 0.067, 11.332]], "sites_fractional": [["O", 0.0609, 0.1481, 0.8715], ["Y", 0.3518, 0.4004, 0.4201], ["O", 0.9537, 0.7198, 0.1047], ["O", 0.2116, 0.7255, 0.6745], ["Lu", 0.052, 0.2047, 0.4295], ["Y", 0.5499, 0.1868, 0.3007], ["O", 0.3409, 0.2093, 0.8776], ["Lu", 0.8048, 0.0861, 0.5543], ["O", 0.838, 0.3075, 0.8351], ["O", 0.7669, 0.0186, 0.748], ["Lu", 0.1347, 0.0191, 0.0007], ["O", 0.2909, 0.459, 0.8227], ["Y", 0.8891, 0.0514, 0.21], ["O", 0.833, 0.0711, 0.0109], ["O", 0.3411, 0.8797, 0.5102], ["Lu", 0.8053, 0.5967, 0.7405], ["Lu", 0.6979, 0.1936, 0.789], ["Lu", 0.5638, 0.7401, 0.9566], ["O", 0.9799, 0.5604, 0.6641], ["Lu", 0.9269, 0.8597, 0.4422], ["O", 0.7535, 0.2567, 0.6174], ["O", 0.015, 0.4838, 0.212], ["Y", 0.1427, 0.3465, 0.1718], ["Lu", 0.3775, 0.8163, 0.6906], ["O", 0.4184, 0.7008, 0.0792], ["O", 0.831, 0.8671, 0.2754], ["O", 0.9268, 0.0491, 0.4063], ["O", 0.4696, 0.0897, 0.1446], ["O", 0.521, 0.936, 0.72], ["Y", 0.9293, 0.3453, 0.6565], ["Y", 0.1011, 0.0527, 0.6921], ["O", 0.6598, 0.3546, 0.3654], ["Lu", 0.5408, 0.5805, 0.6797], ["O", 0.4893, 0.9203, 0.9781], ["O", 0.4618, 0.5549, 0.3528], ["O", 0.9786, 0.229, 0.2355], ["O", 0.2946, 0.0009, 0.7283], ["O", 0.9446, 0.3659, 0.4533], ["O", 0.6973, 0.0773, 0.2257], ["Y", 0.4496, 0.3534, 0.802], ["Lu", 0.384, 0.8827, 0.1417], ["Lu", 0.6557, 0.5555, 0.3993], ["Lu", 0.9178, 0.2444, 0.9826], ["O", 0.5847, 0.1645, 0.9339], ["O", 0.2735, 0.4818, 0.0922], ["O", 0.0375, 0.9152, 0.8559], ["Y", 0.1747, 0.5259, 0.6835], ["O", 0.8062, 0.5602, 0.295], ["Lu", 0.8432, 0.3746, 0.2726], ["Y", 0.671, 0.8452, 0.6749], ["O", 0.6383, 0.102, 0.4631], ["O", 0.5185, 0.1904, 0.703], ["O", 0.6313, 0.729, 0.3224], ["O", 0.9705, 0.1614, 0.6057], ["O", 0.0562, 0.3723, 0.9941], ["O", 0.2708, 0.781, 0.2944], ["O", 0.2089, 0.1893, 0.0713], ["Lu", 0.7762, 0.7115, 0.1731], ["Lu", 0.177, 0.2999, 0.8767], ["O", 0.4328, 0.2187, 0.4537], ["O", 0.0539, 0.877, 0.5849], ["O", 0.4209, 0.333, 0.2394], ["Lu", 0.5878, 0.2853, 0.5481], ["O", 0.454, 0.4243, 0.5988], ["O", 0.2244, 0.861, 0.0499], ["Y", 0.6639, 0.9247, 0.3547], ["O", 0.1113, 0.3416, 0.7043], ["Lu", 0.1886, 0.7706, 0.4842], ["Y", 0.6865, 0.4416, 0.9735], ["O", 0.7667, 0.8918, 0.5191], ["Y", 0.3933, 0.242, 0.0687], ["O", 0.6996, 0.5691, 0.5798], ["O", 0.634, 0.599, 0.0791], ["O", 0.7164, 0.8483, 0.0163], ["Y", 0.2871, 0.6174, 0.9476], ["O", 0.042, 0.731, 0.3706], ["O", 0.4878, 0.9113, 0.2999], ["Lu", 0.8536, 0.9183, 0.8929], ["O", 0.11, 0.629, 0.882], ["Y", 0.9864, 0.5539, 0.016], ["O", 0.1912, 0.1175, 0.5245], ["O", 0.0468, 0.971, 0.1549], ["O", 0.4937, 0.4016, 0.9968], ["O", 0.2122, 0.5695, 0.4909], ["O", 0.511, 0.7352, 0.5728], ["Lu", 0.4413, 0.7503, 0.3897], ["Lu", 0.447, 0.0559, 0.8366], ["Y", 0.4579, 0.5206, 0.1554], ["Lu", 0.1021, 0.7968, 0.1897], ["O", 0.858, 0.7803, 0.7516], ["Lu", 0.3571, 0.0674, 0.5512], ["O", 0.4252, 0.6775, 0.8199], ["O", 0.6506, 0.6906, 0.7945], ["O", 0.1724, 0.3547, 0.3656], ["O", 0.8334, 0.5551, 0.9184], ["Y", 0.0504, 0.5223, 0.3936], ["Lu", 0.0431, 0.7591, 0.7505], ["O", 0.8012, 0.3453, 0.0924], ["Lu", 0.6337, 0.0291, 0.0549], ["O", 0.6263, 0.4293, 0.7855]]}, "run_times": ["r²SCAN and HSE06 on the channel's crystal in our DFT code (4 atoms): 11 s on 16 vCPUs (Intel Xeon).", "melt, quench and vibrations of the glass with PET-MAD, 6 runs (100 atoms): 1,246 to 2,812 s each on 4 vCPUs (AMD EPYC).", "r²SCAN relaxation of the glass in our DFT code, 6 runs (100 atoms): 221 to 1,727 s each on 16 vCPUs (AMD EPYC, Intel Xeon).", "levels of the glass in our DFT code, once with HSE06 and twice with dielectric-dependent PBE0, 6 runs (100 atoms): 574 to 1,264 s each on 16 vCPUs (Intel Xeon).", "melt and quench of the insulator on the channel with PET-MAD, 10 runs (277 atoms): 1,015 to 1,578 s each on 16 vCPUs (AMD EPYC).", "r²SCAN relaxation of the stack in our DFT code, 10 runs (367 atoms): 372 to 1,141 s each on 16 vCPUs (Intel Xeon)."]}